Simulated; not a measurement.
{"step": "Al(CH3CH(CH2)CH3)3Br* + ZrBr3* → Al(CH3CH(CH2)CH3)2Br* + Zr(CH3CH(CH2)CH3)Br3*", "abbreviations": {"CH3CH(CH2)CH3": "isobutyl, C4H9"}, "face": "D0₂₃-ZrAl₃(110)", "about": "Part of a network of reactions for the thermal atomic layer deposition of ZrAl3 on itself. The slab was cut from the crystal at rev-vdW-DF2's lattice (a = 4.007, c = 17.296 Å), and is 8.6 Å thick, with its lowest 57% of atoms held and Al outermost. In rev-vdW-DF2 it had the lowest surface energy of 26 endings of 5 low-index faces that aren't polar, each in its smallest cell, at chemical potentials midway between those of the film's equilibria with its two neighbouring solids. In rev-vdW-DF2's tests of this slab with Cl, CO and an adatom, a finer k-mesh than the energies' moved an energy of adsorption by up to 0.03 eV (1.9%), a wider cell (where the site was the same) by 0.01 eV (0.7%), and more held layers by 0.05 eV (3.6%), where the percentages are of those energies' mean size. The film is taken to be this form of the crystal, though it may grow in another, or be amorphous.", "method": "Plane-wave PAW DFT in our DFT code. rev-vdW-DF2 made the structures and vibrations, from starts that learned potentials proposed, and r²SCAN+rVV10, optB88-vdW and RPBE are single points on those structures. optB88-vdW is close kin to rev-vdW-DF2, so their agreement shows little, and RPBE has no dispersion, so it binds large fragments too weakly. A star marks what is adsorbed. Each fragment is alone in its cell on a clean face, where a film that grows is crowded and rough. Energies are electronic, with no zero-point energy unless they say so. The slab is Al110Zr30, with its lowest 80 atoms held, in a cell of 2.45 nm² by 30 Å, with a dipole correction. Its k-mesh is 2×2 shifted for structures and 2×2 shifted for energies, which are extrapolated from a Gaussian smearing of 0.2 eV. Each energy had a search for lower electronic states. rev-vdW-DF2's also tested for a magnet, and the other methods have spin only where it found one. Wavenumbers are with the slab held still, so by the reduced mass the stretch of a bond to one of its atoms is too low, by up to about half where that atom is much the lighter. Reactants and products are each at their lowest found, and apart, from runs that aren't among those timed here. Atoms count as bonded within 1.22 times the sum of their covalent radii plus 0.1 Å, and hollows of different stacking aren't told apart.", "search": "The learned potential PET-MAD began 18 scans and 40 guesses with the bonds half made, and refined the lowest, which it also tried at 24 other places. Another learned potential climbed from 32 copies of the lowest tops. DFT tried 4 of the lowest paths, and a lower one may exist. Moves between sites and conformers are taken to be faster than the step. One calculator jumped between all these structures, which is the likely cause of any warning on its trajectory's energy.", "known_errors": ["Against 15 barriers of small molecules on Ru, Rh, Ir and NiAl, derived from measurements (three are those of functionals that match molecular beams, one of them RPBE), the mean absolute error was 0.41 eV (46% of the mean size) in rev-vdW-DF2, 0.50 (55%) in r²SCAN+rVV10, 0.35 (39%) in optB88-vdW and 0.16 (18%) in RPBE. On average rev-vdW-DF2 put the 7 from the gas 0.56 eV (77%) too low, the 5 splittings on the surface 0.29 eV (31%) too low and the 3 recombinations 0.28 eV (22%) too high. In rev-vdW-DF2, 29 differences between them of over 0.2 eV (0.87 on average) were 58% off, and 86% had the right sign. So rev-vdW-DF2 missed our pass mark (0.2 eV and 25%, with differences under 50% off and 85% right in sign). RPBE met it. Trends between faces are barely tested. No measured case had a halogen, a precursor or a large ligand, or was on Mo or a silicide.", "In all 26 whole reactions that were checked against tabulated enthalpies (of metal halides, carbonyls and RuO₄), all four methods put the way from the gaseous precursor to the film too far uphill, by a mean 1.6 to 1.9 eV a molecule (47% to 57% of the mean size). Their spread doesn't show this error, and how it's shared among the steps is unknown.", "A random 162 steps were searched again on PET-MAD alone, about three times as hard and from another seed. In rev-vdW-DF2 its top was over 0.1 eV lower (about 14% of a typical barrier) in 24, and that much higher in 11. Only 10 of the lower ones were converged saddles that lead to the products, and those were at most 0.5 eV lower.", "As a test of the program alone, VASP made r²SCAN+rVV10 single points on the same structures for 1099 steps of smaller fragments without spin. Its barriers differed from our DFT code's by a mean 0.004 eV (0.6% of their mean size), and by at most 0.03."], "outcome": "The top is a saddle that was converged on DFT's forces, with a negative curvature along its mode. DFT relaxations from its two sides gave the structures before and after it. Those could stop at 0.05 eV/Å, so either may be a shelf and no true minimum.", "top_above_the_reactants_eV": {"rev-vdW-DF2": 0.67, "r²SCAN+rVV10": 0.68, "optB88-vdW": 0.65, "RPBE": 1.14, "range": "0.49 eV, 62% of their mean size (0.03 eV without RPBE)"}, "reaction_energy_eV": {"rev-vdW-DF2": -0.92, "r²SCAN+rVV10": -1.06, "optB88-vdW": -0.73, "RPBE": -0.35, "range": "0.71 eV, 93% of their mean size (0.33 eV without RPBE)", "signs": "agree"}, "rates": {"about": "By transition-state theory, at kT/h over the highest in free energy of the top and the two sides, with no tunnelling, diffusion or count of equivalent paths. Where two fragments meet, a constant is per site, and is to be multiplied by both coverages. The adsorbate's atoms vibrate harmonically on a rigid slab, with imaginary modes and those under 50 cm⁻¹ raised to that, which understates the entropy of what is loosely bound.", "°C": [200, 300, 400], "forward": {"rev-vdW-DF2_zero_point_change_to_the_top_eV": 0.0, "rev-vdW-DF2_prefactor_over_the_top_at_300_°C_per_s": "1.3e+12", "log10_rate_constant_per_s": {"rev-vdW-DF2": [4.9, 6.2, 7.1], "r²SCAN+rVV10": [4.8, 6.1, 7.0], "optB88-vdW": [5.1, 6.4, 7.2], "RPBE": [0.0, 2.1, 3.6], "range": [5.1, 4.3, 3.6], "range_without_RPBE": [0.3, 0.3, 0.2]}}, "backward": {"rev-vdW-DF2_zero_point_change_to_the_top_eV": 0.0, "rev-vdW-DF2_prefactor_over_the_top_at_300_°C_per_s": "1.0e+13", "log10_rate_constant_per_s": {"rev-vdW-DF2": [-3.9, -0.9, 1.1], "r²SCAN+rVV10": [-5.5, -2.3, 0.0], "optB88-vdW": [-1.8, 0.8, 2.7], "RPBE": [-2.8, 0.0, 1.9], "range": [3.7, 3.1, 2.7], "range_without_RPBE": [3.7, 3.1, 2.7]}}}, "in_rev-vdW-DF2": {"apart": {"Al(CH3CH(CH2)CH3)3Br*": "Br to 1 Al", "ZrBr3*": "Zr to 4 Al and 1 Zr; Br to 1 Al (×3)", "Al(CH3CH(CH2)CH3)2Br*": "Al to 3 Al and 1 Zr; Br to 1 Al; C to 1 Al", "Zr(CH3CH(CH2)CH3)Br3*": "Zr to 4 Al and 1 Zr; Br to 1 Al (×3); C to 1 Al"}, "along_the_path": {"before": {"eV_against_the_top_on_the_structures_mesh": -0.5, "parting_Al1–C29_Å": 2.01, "forming_C29–Zr42_Å": 4.87, "bonded": "Br to 1 Al (×4); Zr to 4 Al and 1 Zr"}, "top": {"eV_against_the_top_on_the_structures_mesh": 0.0, "parting_Al1–C29_Å": 2.3, "forming_C29–Zr42_Å": 3.8, "bonded": "Br to 1 Al (×4); C to 1 Al; Zr to 4 Al and 1 Zr"}, "after": {"eV_against_the_top_on_the_structures_mesh": -0.53, "parting_Al1–C29_Å": 5.47, "forming_C29–Zr42_Å": 2.57, "bonded": "Br to 1 Al (×4); C to 1 Al; Zr to 4 Al and 1 Zr"}}, "at_the_top": {"bonds_to_the_slab_Å": {"Br2–Al(s)": [2.67], "C29–Al(s)": [2.33], "Zr42–Zr(s)": [2.98], "Zr42–Al(s)": [3.0, 3.13, 3.16, 3.24], "Br43–Al(s)": [2.63], "Br44–Al(s)": [2.81], "Br45–Al(s)": [2.65]}, "own_bonds_Å": {"Al1–Br2": 2.46, "Al1–C3": 1.98, "C3–C6": 1.54, "C6–C8": 1.53, "C6–C12": 1.53, "Al1–C16": 1.98, "C16–C19": 1.54, "C19–C21": 1.53, "C19–C25": 1.53, "Al1–C29": 2.3, "C29–C32": 1.53, "C32–C34": 1.53, "C32–C38": 1.53, "Zr42–Br43": 2.64, "Zr42–Br44": 2.58, "Zr42–Br45": 2.65}, "bader_charge_e": -1.52, "bader_charges_e": {"Al1": 2.21, "Br2": -0.81, "C3": -0.67, "C6": 0.09, "C8": 0.03, "C12": 0.03, "C16": -0.67, "C19": 0.08, "C21": 0.02, "C25": 0.02, "C29": -0.77, "C32": 0.08, "C34": 0.02, "C38": 0.01, "Zr42": 1.32, "Br43": -0.68, "Br44": -0.64, "Br45": -0.68}, "work_function_eV": {"clean": 4.21, "with_it": 4.13}, "d_band_centre_of_the_bonded_atoms_when_clean_eV": 1.24, "largest_move_of_a_slab_atom_Å": 0.34, "wavenumbers_cm-1": "281i 24 32 34 35 44 45 52 53 59 62 66 74 78 85 88 91 93 99 102 106 113 121 132 134 160 161 174 186 191 200 210 231 235 242 245 253 274 277 291 334 349 364 378 385 389 411 433 448 584 592 620 637 652 797 808 813 820 877 892 893 902 928 931 935 938 942 942 1003 1011 1050 1065 1094 1132 1135 1145 1154 1159 1166 1177 1190 1285 1289 1301 1303 1305 1312 1330 1337 1341 1343 1359 1362 1369 1387 1396 1420 1422 1425 1426 1429 1435 1438 1443 1447 1447 1448 1454 2810 2854 2866 2882 2890 2894 2908 2912 2913 2913 2914 2926 2927 2929 2966 2968 2969 2978 2988 2989 2990 2997 3000 3002 3024 3027 3037", "structure_Å": "Al1 0.00 0.00 4.10; Br2 -0.39 1.93 2.61; C3 0.88 0.71 5.72; H4 0.03 1.25 6.19; H5 1.09 -0.14 6.41; C6 2.10 1.64 5.70; H7 1.96 2.39 4.90; C8 2.24 2.41 7.02; H9 2.39 1.71 7.86; H10 3.11 3.10 6.99; H11 1.34 3.01 7.23; C12 3.40 0.88 5.40; H13 4.27 1.56 5.38; H14 3.36 0.36 4.43; H15 3.58 0.12 6.17; C16 -1.69 -0.99 4.42; H17 -1.40 -1.96 4.86; H18 -2.19 -0.45 5.25; C19 -2.70 -1.20 3.27; H20 -2.17 -1.25 2.30; C21 -3.68 -0.02 3.19; H22 -3.15 0.94 3.08; H23 -4.36 -0.12 2.33; H24 -4.29 0.03 4.11; C25 -3.48 -2.51 3.43; H26 -4.04 -2.52 4.38; H27 -2.81 -3.39 3.43; H28 -4.21 -2.65 2.61; C29 1.31 -0.99 2.49; H30 0.34 -0.77 2.03; H31 1.90 -0.14 2.89; C32 1.62 -2.43 2.92; H33 2.40 -2.84 2.25; C34 2.14 -2.56 4.36; H35 1.36 -2.29 5.09; H36 2.44 -3.60 4.56; H37 3.01 -1.92 4.54; C38 0.38 -3.32 2.76; H39 -0.34 -3.16 3.57; H40 -0.15 -3.11 1.82; H41 0.67 -4.39 2.77; Zr42 4.53 0.81 1.56; Br43 6.90 1.65 2.37; Br44 3.38 2.96 2.40; Br45 5.05 -1.59 2.55; Al(s) -0.54 1.12 0.07; Al(s) 1.92 -0.62 0.27; Zr(s) 4.25 0.60 -1.40; Al(s) 4.36 -1.94 0.01; Al(s) 4.13 3.31 -0.28; Al(s) 6.72 1.80 -0.25"}}, "notes": ["Whatever has over nine atoms other than H is in a wider cell than the rest. Each energy is taken against its own cell's clean slab."], "run_times": ["a search for a fragment's poses with the learned potential PET-MAD (181 atoms): 2,480 s on 16 vCPUs (Intel Xeon).", "a search for a step's saddles with the learned potential PET-MAD (185 atoms): 7,695 s on 16 vCPUs (Intel Xeon).", "rev-vdW-DF2 search for a saddle and its ends in our DFT code, with the learned potential PET-MAD choosing the steps, 2 runs (185 atoms): 1,612 to 3,496 s each on 16 vCPUs (AMD EPYC, Intel Xeon).", "rev-vdW-DF2 relaxation of a slab in our DFT code (140 atoms): 65 s on 16 vCPUs (AMD EPYC).", "rev-vdW-DF2 single point on a slab in our DFT code, with a search for lower electronic states, 3 runs (140 to 185 atoms): 97 to 773 s each on 16 vCPUs (Intel Xeon).", "r²SCAN+rVV10 single point on a slab in our DFT code, with a search for lower electronic states, 2 runs (140 to 185 atoms): 175 to 229 s each on 16 vCPUs (AMD EPYC).", "optB88-vdW single point on a slab in our DFT code, with a search for lower electronic states, 2 runs (140 to 185 atoms): 56 to 68 s each on 16 vCPUs (AMD EPYC).", "RPBE single point on a slab in our DFT code, with a search for lower electronic states, 2 runs (140 to 185 atoms): 41 to 48 s each on 16 vCPUs (AMD EPYC).", "searches for saddles and their ends with a learned potential, and not DFT (185 atoms): 28 s on one shared H100.", "rev-vdW-DF2 force constants of an adsorbate by finite differences in our DFT code, 8 runs (185 atoms): 1,034 to 2,137 s each on 16 vCPUs (AMD EPYC, Intel Xeon)."]}